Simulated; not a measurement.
{"formula": "MnGeO3", "space_group": "Pbca", "property": "sound speeds, the Debye temperature, and rough estimates of the thermal conductivity", "method": {"name": "Christoffel's equation for sound, starting from the crystal as relaxed in rVV10", "program": "VASP 6.6.1", "in_general": "The elastic constants, from strained cells in the ground state's own method, give the speeds and the Debye temperature. Cahill's model gives the conductivity of a glass, and Slack's formula a rough one for the crystal, with no scattering calculated and the anharmonicity guessed from Poisson's ratio. In our test on 51 measured crystals, with r²SCAN's elastic constants, Slack's was typically off by a factor of 2.6, either way. The ground state's own program gives the stresses. Our own scripts fit the elastic constants to them, and apply the published formulas.", "caveats": ["The ground state's runs didn't search the filling of the open d or f shell, so a state of lower energy, perhaps with a gap, may have been missed."]}, "caution": "Some of these results are doubtful; see the notes after them.", "values": {"longitudinal_sound_speed_of_a_polycrystal_in_km/s": null, "shear_sound_speed_of_a_polycrystal_in_km/s": null, "Debye_mean_of_the_sound_speeds_in_km/s": null, "highest_sound_speed_in_any_direction_in_km/s": null, "lowest_sound_speed_in_any_direction_in_km/s": null, "acoustic_impedance_of_a_polycrystal_in_MRayl": null, "Debye_temperature_from_the_elastic_constants_in_K": null, "least_lattice_thermal_conductivity_at_300_K_by_Cahill's_model_in_W/(m_K)": null, "lattice_thermal_conductivity_at_300_K_by_Slack's_formula_in_W/(m_K)": null}, "structure": {"cell": {"a": 5.534, "b": 19.512, "c": 9.321}, "sites": [["Mn", "8c", 0.1394, 0.1231, 0.1512], ["Mn", "8c", 0.1517, 0.1219, 0.5119], ["Ge", "8c", 0.039, 0.7292, 0.657], ["Ge", "8c", 0.1988, 0.0284, 0.8361], ["O", "8c", 0.0267, 0.6796, 0.1622], ["O", "8c", 0.0471, 0.6895, 0.4864], ["O", "8c", 0.1201, 0.5562, 0.6791], ["O", "8c", 0.1733, 0.57, 0.9858], ["O", "8c", 0.1736, 0.1921, 0.7183], ["O", "8c", 0.1937, 0.5635, 0.3367]], "relaxed_in": "rVV10", "starting_structure": "a calculated one from the Materials Project"}, "notes_on_the_results": {"notes": ["Sound, from the elastic constants by VASP's rVV10: not settled, since a strained cell's calculation failed."]}, "run_times": {"this_calculation": ["The learned potential PET-OMat, finite-difference Hessian to precondition DFT's relaxation, 4 runs (80 atoms): 41 to 42 s each on 4 vCPUs (AMD EPYC), summing to 2.8 min.", "VASP, rVV10 relaxation in a fixed cell for the elastic constants, unfinished (80 atoms, 120 k-points, spin-polarised): 5.0 h on 32 vCPUs (Intel Xeon).", "Together these used 160 vCPU-hours."]}}